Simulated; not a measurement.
{"series": "HfO2 with 2 Y on cation sites, 1 anion vacancy and n uncompensated anion vacancies, in a cell of 32 formula units, stress-free", "what_changes": "the number n", "about": "These values are gathered from the members' own records, and the series may have further members that aren't given here. A pair of members is compared in the methods that have both. The methods disagree on it if two put it in opposite orders, each by more than any stated margin, and it's otherwise too close to tell if one is within that margin. Signs are counted likewise. A percentage is null where the mean size is within the margin. Agreement between methods doesn't show that they're right.", "quantities": [{"quantity": "the monoclinic (P2₁/c) phase's energy over the polar phase's, in meV per formula unit", "methods_and_checks": ["DFT, from structures that the learned potential PET-MAD proposed. Each semilocal functional has its own relaxations, and any other method is a single point on those of r²SCAN+rVV10. The nearest checks against measurements follow, for r²SCAN+rVV10. The tetragonal phase's energy over the monoclinic's at 0 K, against the heats of that change in hot HfO2 and ZrO2: 28% too high on 2 values (mark 30%); the change is 98% off. This missed our marks. Whether the dopants with which one lab found a high remanent polarisation (Y, La, Sr, Ba, Nd, Sm and Er) favour polar over monoclinic HfO2, at 6.25%, more than those with a low one (Al, Ga, In, Mg, Co and Ni): 42 of 42 pairs go the right way. This met our marks. The order within either group wasn't tested. Which way HfO2's phases move with more Y, Sr, Ba, Mg or Ce, against experiment: 5 of 6 go the right way. This met our marks. The wrong one is Mg's."], "members": [{"member": "n = 0 (Hf30Y2O63)", "r²SCAN+rVV10": -33.4, "r²SCAN": -50.0, "PBEsol": -49.6, "LDA": -38.1, "HSE06": -58.9}, {"member": "n = 1 (Hf30Y2O62)", "r²SCAN+rVV10": -28.0, "r²SCAN": -44.6, "PBEsol": -44.7, "LDA": -33.4, "HSE06": -53.2}, {"member": "n = 2 (Hf30Y2O61)", "note": "Its own record lists a doubt. In the polar phase the DFT code warned of no_initial_moments.", "r²SCAN+rVV10": -22.6, "r²SCAN": -39.3, "PBEsol": -38.6, "LDA": -27.0, "HSE06": -47.8}], "agreement": {"margin": 2.0, "all methods": {"on_each_member's_sign": {"agree": 3, "disagree": 0}, "on_each_pair's_order": {"agree": 3, "disagree": 0}}, "r²SCAN against r²SCAN+rVV10": {"on_each_member's_sign": {"agree": 3, "disagree": 0}, "on_each_pair's_order": {"agree": 3, "disagree": 0}, "mean_difference": -16.6, "mean_absolute_difference_as_percent_of_the_mean_size": 59.4, "mean_absolute_difference_in_changes_between_members_as_percent_of_their_mean_size": 0.9}, "PBEsol against r²SCAN+rVV10": {"on_each_member's_sign": {"agree": 3, "disagree": 0}, "on_each_pair's_order": {"agree": 3, "disagree": 0}, "mean_difference": -16.3, "mean_absolute_difference_as_percent_of_the_mean_size": 58.2, "mean_absolute_difference_in_changes_between_members_as_percent_of_their_mean_size": 6.5}, "LDA against r²SCAN+rVV10": {"on_each_member's_sign": {"agree": 3, "disagree": 0}, "on_each_pair's_order": {"agree": 3, "disagree": 0}, "mean_difference": -4.83, "mean_absolute_difference_as_percent_of_the_mean_size": 17.3, "mean_absolute_difference_in_changes_between_members_as_percent_of_their_mean_size": 9.3}, "HSE06 against r²SCAN+rVV10": {"on_each_member's_sign": {"agree": 3, "disagree": 0}, "on_each_pair's_order": {"agree": 3, "disagree": 0}, "mean_difference": -25.3, "mean_absolute_difference_as_percent_of_the_mean_size": 90.4, "mean_absolute_difference_in_changes_between_members_as_percent_of_their_mean_size": 2.8}}}, {"quantity": "the tetragonal (P4₂/nmc) phase's energy over the polar phase's, in meV per formula unit", "methods_and_checks": ["DFT, from structures that the learned potential PET-MAD proposed. Each semilocal functional has its own relaxations, and any other method is a single point on those of r²SCAN+rVV10. The nearest checks against measurements follow, for r²SCAN+rVV10. The tetragonal phase's energy over the monoclinic's at 0 K, against the heats of that change in hot HfO2 and ZrO2: 28% too high on 2 values (mark 30%); the change is 98% off. This missed our marks. Whether the dopants with which one lab found a high remanent polarisation (Y, La, Sr, Ba, Nd, Sm and Er) favour polar over monoclinic HfO2, at 6.25%, more than those with a low one (Al, Ga, In, Mg, Co and Ni): 42 of 42 pairs go the right way. This met our marks. The order within either group wasn't tested. Which way HfO2's phases move with more Y, Sr, Ba, Mg or Ce, against experiment: 5 of 6 go the right way. This met our marks. The wrong one is Mg's."], "members": [{"member": "n = 0 (Hf30Y2O63)", "note": "Its own record lists a doubt. Of the Hf and Zr that could have eight bonds in the tetragonal cell, fewer keep them in r²SCAN (42%) than in r²SCAN+rVV10 (99%). So that cell has distorted there, and part of the difference between the functionals is one of structure.", "r²SCAN+rVV10": 40.8, "PBEsol": 37.5, "LDA": 25.6, "HSE06": 39.2}, {"member": "n = 1 (Hf30Y2O62)", "note": "Its own record lists a doubt. The cell that is listed as tetragonal is so only on average. It has distorted with the cell's own period, and only 40% of the Hf and Zr that could have eight bonds keep them. An undistorted tetragonal phase would lie higher.", "r²SCAN+rVV10": 28.7, "r²SCAN": 30.2, "PBEsol": 26.2, "LDA": 19.5, "HSE06": 26.7}, {"member": "n = 2 (Hf30Y2O61)", "note": "Its own record lists a doubt. In the polar phase the DFT code warned of no_initial_moments.", "r²SCAN+rVV10": 24.2, "r²SCAN": 26.9, "PBEsol": 21.6, "LDA": 10.6, "HSE06": 22.5}]}, {"quantity": "the polar phase's gap, in eV", "methods_and_checks": ["DFT, from structures that the learned potential PET-MAD proposed. Each semilocal functional has its own relaxations, and any other method is a single point on those of r²SCAN+rVV10. The gap counts a defect's level. The nearest checks against measurements follow. The HSE06 gap, against a film of Hf0.5Zr0.5O2: 6% too high on 1 value (mark 10%). This met our marks."], "members": [{"member": "n = 0 (Hf30Y2O63)", "r²SCAN+rVV10": 3.83, "r²SCAN": 3.91, "PBEsol": 3.42, "LDA": 3.38, "HSE06": 4.94}, {"member": "n = 1 (Hf30Y2O62)", "r²SCAN+rVV10": 1.63, "r²SCAN": 1.68, "PBEsol": 1.37, "LDA": 1.28, "HSE06": 2.23}, {"member": "n = 2 (Hf30Y2O61)", "note": "Its own record lists a doubt. In the polar phase the DFT code warned of no_initial_moments.", "r²SCAN+rVV10": 0.98, "r²SCAN": 1.05, "PBEsol": 0.83, "LDA": 0.8, "HSE06": 1.51}], "agreement": {"margin": 0.03, "all methods": {"on_each_member's_sign": {"agree": 3, "disagree": 0}, "on_each_pair's_order": {"agree": 3, "disagree": 0}}, "r²SCAN against r²SCAN+rVV10": {"on_each_member's_sign": {"agree": 3, "disagree": 0}, "on_each_pair's_order": {"agree": 3, "disagree": 0}, "mean_difference": 0.0667, "mean_absolute_difference_as_percent_of_the_mean_size": 3.1, "mean_absolute_difference_in_changes_between_members_as_percent_of_their_mean_size": 1.1}, "PBEsol against r²SCAN+rVV10": {"on_each_member's_sign": {"agree": 3, "disagree": 0}, "on_each_pair's_order": {"agree": 3, "disagree": 0}, "mean_difference": -0.273, "mean_absolute_difference_as_percent_of_the_mean_size": 12.7, "mean_absolute_difference_in_changes_between_members_as_percent_of_their_mean_size": 9.1}, "LDA against r²SCAN+rVV10": {"on_each_member's_sign": {"agree": 3, "disagree": 0}, "on_each_pair's_order": {"agree": 3, "disagree": 0}, "mean_difference": -0.327, "mean_absolute_difference_as_percent_of_the_mean_size": 15.2, "mean_absolute_difference_in_changes_between_members_as_percent_of_their_mean_size": 9.5}, "HSE06 against r²SCAN+rVV10": {"on_each_member's_sign": {"agree": 3, "disagree": 0}, "on_each_pair's_order": {"agree": 3, "disagree": 0}, "mean_difference": 0.747, "mean_absolute_difference_as_percent_of_the_mean_size": 34.8, "mean_absolute_difference_in_changes_between_members_as_percent_of_their_mean_size": 20.4}}}, {"quantity": "the barrier to uniform reversal by the tetragonal structure, in meV per formula unit", "methods_and_checks": ["DFT, from structures that the learned potential PET-MAD proposed. Each semilocal functional has its own relaxations, and any other method is a single point on those of r²SCAN+rVV10. A barrier is its top over the starting state, so it leaves out the larger climb from any lower structure on the way. Barriers have no measured values. The nearest checks against measurements follow, for r²SCAN+rVV10. The steepest slope of a uniform reversal's energy against its polarisation, on the route where it's least, against the coercive fields along c of (111) HfO2 films with Ce, Y or Zr: 7.7 times as large on 5 values (mark 50%). This missed our marks. Films switch by nuclei and moving walls."], "members": [{"member": "n = 0 (Hf30Y2O63)", "r²SCAN+rVV10": 66.4, "r²SCAN": 66.1, "PBEsol": 62.0, "LDA": 60.2, "HSE06": 61.0}, {"member": "n = 1 (Hf30Y2O62)", "r²SCAN+rVV10": 72.7, "r²SCAN": 72.4, "PBEsol": 67.7, "LDA": 65.7, "HSE06": 66.9}, {"member": "n = 2 (Hf30Y2O61)", "note": "Its own record lists a doubt. In the polar phase the DFT code warned of no_initial_moments. In images of the route by the tetragonal structure, the DFT code warned of no_initial_moments.", "r²SCAN+rVV10": 73.2, "r²SCAN": 76.2, "PBEsol": 68.7, "LDA": 66.0, "HSE06": 68.6}], "agreement": {"margin": 2.0, "all methods": {"on_each_member's_sign": {"agree": 3, "disagree": 0}, "on_each_pair's_order": {"agree": 2, "disagree": 0, "too_close_to_tell": 1}}, "r²SCAN against r²SCAN+rVV10": {"on_each_member's_sign": {"agree": 3, "disagree": 0}, "on_each_pair's_order": {"agree": 2, "disagree": 0, "too_close_to_tell": 1}, "mean_difference": 0.8, "mean_absolute_difference_as_percent_of_the_mean_size": 1.7, "mean_absolute_difference_in_changes_between_members_as_percent_of_their_mean_size": 48.5}, "PBEsol against r²SCAN+rVV10": {"on_each_member's_sign": {"agree": 3, "disagree": 0}, "on_each_pair's_order": {"agree": 2, "disagree": 0, "too_close_to_tell": 1}, "mean_difference": -4.63, "mean_absolute_difference_as_percent_of_the_mean_size": 6.5, "mean_absolute_difference_in_changes_between_members_as_percent_of_their_mean_size": 8.8}, "LDA against r²SCAN+rVV10": {"on_each_member's_sign": {"agree": 3, "disagree": 0}, "on_each_pair's_order": {"agree": 2, "disagree": 0, "too_close_to_tell": 1}, "mean_difference": -6.8, "mean_absolute_difference_as_percent_of_the_mean_size": 9.6, "mean_absolute_difference_in_changes_between_members_as_percent_of_their_mean_size": 14.7}, "HSE06 against r²SCAN+rVV10": {"on_each_member's_sign": {"agree": 3, "disagree": 0}, "on_each_pair's_order": {"agree": 2, "disagree": 0, "too_close_to_tell": 1}, "mean_difference": -5.27, "mean_absolute_difference_as_percent_of_the_mean_size": 7.4, "mean_absolute_difference_in_changes_between_members_as_percent_of_their_mean_size": 17.6}}}, {"quantity": "the barrier to uniform reversal across the cation planes, in meV per formula unit", "methods_and_checks": ["DFT, from structures that the learned potential PET-MAD proposed. Each semilocal functional has its own relaxations, and any other method is a single point on those of r²SCAN+rVV10. A barrier is its top over the starting state, so it leaves out the larger climb from any lower structure on the way. Barriers have no measured values. The nearest checks against measurements follow, for r²SCAN+rVV10. The steepest slope of a uniform reversal's energy against its polarisation, on the route where it's least, against the coercive fields along c of (111) HfO2 films with Ce, Y or Zr: 7.7 times as large on 5 values (mark 50%). This missed our marks. Films switch by nuclei and moving walls."], "members": [{"member": "n = 0 (Hf30Y2O63)", "r²SCAN+rVV10": 164.3, "r²SCAN": 176.0, "PBEsol": 164.8, "LDA": 162.3, "HSE06": 193.0}, {"member": "n = 1 (Hf30Y2O62)", "r²SCAN+rVV10": 163.4, "r²SCAN": 176.6, "PBEsol": 162.7, "LDA": 157.6, "HSE06": 194.6}, {"member": "n = 2 (Hf30Y2O61)", "note": "Its own record lists a doubt. In the polar phase the DFT code warned of no_initial_moments. In the top of the route across the cation planes the DFT code warned of no_initial_moments.", "r²SCAN+rVV10": 158.8, "r²SCAN": 173.6, "PBEsol": 156.3, "LDA": 149.0, "HSE06": 191.9}], "agreement": {"margin": 2.0, "all methods": {"on_each_member's_sign": {"agree": 3, "disagree": 0}, "on_each_pair's_order": {"agree": 1, "disagree": 0, "too_close_to_tell": 2}}, "r²SCAN against r²SCAN+rVV10": {"on_each_member's_sign": {"agree": 3, "disagree": 0}, "on_each_pair's_order": {"agree": 2, "disagree": 0, "too_close_to_tell": 1}, "mean_difference": 13.2, "mean_absolute_difference_as_percent_of_the_mean_size": 8.2, "mean_absolute_difference_in_changes_between_members_as_percent_of_their_mean_size": 56.4}, "PBEsol against r²SCAN+rVV10": {"on_each_member's_sign": {"agree": 3, "disagree": 0}, "on_each_pair's_order": {"agree": 2, "disagree": 0, "too_close_to_tell": 1}, "mean_difference": -0.9, "mean_absolute_difference_as_percent_of_the_mean_size": 0.8, "mean_absolute_difference_in_changes_between_members_as_percent_of_their_mean_size": 54.5}, "LDA against r²SCAN+rVV10": {"on_each_member's_sign": {"agree": 3, "disagree": 0}, "on_each_pair's_order": {"agree": 2, "disagree": 0, "too_close_to_tell": 1}, "mean_difference": -5.87, "mean_absolute_difference_as_percent_of_the_mean_size": 3.6, "mean_absolute_difference_in_changes_between_members_as_percent_of_their_mean_size": 141.8}, "HSE06 against r²SCAN+rVV10": {"on_each_member's_sign": {"agree": 3, "disagree": 0}, "on_each_pair's_order": {"agree": 1, "disagree": 0, "too_close_to_tell": 2}, "mean_difference": 31.0, "mean_absolute_difference_as_percent_of_the_mean_size": 19.1, "mean_absolute_difference_in_changes_between_members_as_percent_of_their_mean_size": 80.0}}}, {"quantity": "the barrier on the lowest free path found, in meV per formula unit", "methods_and_checks": ["DFT, from structures that the learned potential PET-MAD proposed. Each semilocal functional has its own relaxations, and any other method is a single point on those of r²SCAN+rVV10. A barrier is its top over the starting state, so it leaves out the larger climb from any lower structure on the way. On a free path the rows of atoms needn't reverse in step, so its barrier depends on the cell's size. The main method is r²SCAN+rVV10. The other methods have only the saddle that is highest in the main one. Barriers have no measured values. The nearest checks against measurements follow, for r²SCAN+rVV10. The steepest slope of a uniform reversal's energy against its polarisation, on the route where it's least, against the coercive fields along c of (111) HfO2 films with Ce, Y or Zr: 7.7 times as large on 5 values (mark 50%). This missed our marks. Films switch by nuclei and moving walls."], "members": [{"member": "n = 0 (Hf30Y2O63)", "r²SCAN+rVV10": 51.2, "r²SCAN": 55.7, "PBEsol": 50.5, "LDA": 49.5, "HSE06": 61.5}, {"member": "n = 1 (Hf30Y2O62)", "note": "Its own record lists a doubt. ", "r²SCAN+rVV10": 49.8, "r²SCAN": 54.6, "PBEsol": 49.0, "LDA": 47.7, "HSE06": 60.4}, {"member": "n = 2 (Hf30Y2O61)", "note": "No value, for a reason that its own record gives."}], "agreement": {"margin": 2.0, "all methods": {"on_each_member's_sign": {"agree": 2, "disagree": 0}, "on_each_pair's_order": {"agree": 0, "disagree": 0, "too_close_to_tell": 1}}, "r²SCAN against r²SCAN+rVV10": {"on_each_member's_sign": {"agree": 2, "disagree": 0}, "on_each_pair's_order": {"agree": 0, "disagree": 0, "too_close_to_tell": 1}, "mean_difference": 4.65, "mean_absolute_difference_as_percent_of_the_mean_size": 9.2, "mean_absolute_difference_in_changes_between_members_as_percent_of_their_mean_size": null}, "PBEsol against r²SCAN+rVV10": {"on_each_member's_sign": {"agree": 2, "disagree": 0}, "on_each_pair's_order": {"agree": 0, "disagree": 0, "too_close_to_tell": 1}, "mean_difference": -0.75, "mean_absolute_difference_as_percent_of_the_mean_size": 1.5, "mean_absolute_difference_in_changes_between_members_as_percent_of_their_mean_size": null}, "LDA against r²SCAN+rVV10": {"on_each_member's_sign": {"agree": 2, "disagree": 0}, "on_each_pair's_order": {"agree": 0, "disagree": 0, "too_close_to_tell": 1}, "mean_difference": -1.9, "mean_absolute_difference_as_percent_of_the_mean_size": 3.8, "mean_absolute_difference_in_changes_between_members_as_percent_of_their_mean_size": null}, "HSE06 against r²SCAN+rVV10": {"on_each_member's_sign": {"agree": 2, "disagree": 0}, "on_each_pair's_order": {"agree": 0, "disagree": 0, "too_close_to_tell": 1}, "mean_difference": 10.4, "mean_absolute_difference_as_percent_of_the_mean_size": 20.7, "mean_absolute_difference_in_changes_between_members_as_percent_of_their_mean_size": null}}}, {"quantity": "the polarisation that reverses by the tetragonal structure, in μC/cm²", "methods_and_checks": ["DFT, from structures that the learned potential PET-MAD proposed. Each semilocal functional has its own relaxations, and any other method is a single point on those of r²SCAN+rVV10. The nearest checks against measurements follow, for r²SCAN+rVV10. The polarisation by the tetragonal route, against spontaneous ones inferred from Y-doped HfO2 films: 12% off on 3 values (mark 20%). This met our marks. That polarisation, against √3 times the remanent one of (111) HfO2 films with Ce, Y or Zr: 2.1 times as large on 5 values (mark 20%); the changes are 46% off; 2 of 2 go the right way. This missed our marks. A remanent value counts only the part of a film that is polar and switches."], "members": [{"member": "n = 0 (Hf30Y2O63)", "r²SCAN+rVV10": 49.0, "r²SCAN": 47.5, "PBEsol": 49.5, "LDA": 51.7}, {"member": "n = 1 (Hf30Y2O62)", "r²SCAN+rVV10": 49.4, "r²SCAN": 47.6, "PBEsol": 49.8, "LDA": 52.0}, {"member": "n = 2 (Hf30Y2O61)", "note": "Its own record lists a doubt. In the polar phase the DFT code warned of no_initial_moments. In images of the route by the tetragonal structure, the DFT code warned of no_initial_moments.", "r²SCAN+rVV10": 49.9, "PBEsol": 50.5, "LDA": 52.7}], "agreement": {"margin": 0.3, "all methods": {"on_each_member's_sign": {"agree": 3, "disagree": 0}, "on_each_pair's_order": {"agree": 2, "disagree": 0, "too_close_to_tell": 1}}, "PBEsol against r²SCAN+rVV10": {"on_each_member's_sign": {"agree": 3, "disagree": 0}, "on_each_pair's_order": {"agree": 2, "disagree": 0, "too_close_to_tell": 1}, "mean_difference": 0.5, "mean_absolute_difference_as_percent_of_the_mean_size": 1.0, "mean_absolute_difference_in_changes_between_members_as_percent_of_their_mean_size": 22.2}, "LDA against r²SCAN+rVV10": {"on_each_member's_sign": {"agree": 3, "disagree": 0}, "on_each_pair's_order": {"agree": 2, "disagree": 0, "too_close_to_tell": 1}, "mean_difference": 2.7, "mean_absolute_difference_as_percent_of_the_mean_size": 5.5, "mean_absolute_difference_in_changes_between_members_as_percent_of_their_mean_size": 22.2}, "r²SCAN against r²SCAN+rVV10": {"on_each_member's_sign": {"agree": 2, "disagree": 0}, "on_each_pair's_order": {"agree": 0, "disagree": 0, "too_close_to_tell": 1}, "mean_difference": -1.65, "mean_absolute_difference_as_percent_of_the_mean_size": 3.4, "mean_absolute_difference_in_changes_between_members_as_percent_of_their_mean_size": 75.0}}}, {"quantity": "the polarisation that reverses across the cation planes, in μC/cm²", "methods_and_checks": ["DFT, from structures that the learned potential PET-MAD proposed. Each semilocal functional has its own relaxations, and any other method is a single point on those of r²SCAN+rVV10. The nearest checks against measurements follow, for r²SCAN+rVV10. The polarisation by the tetragonal route, against spontaneous ones inferred from Y-doped HfO2 films: 12% off on 3 values (mark 20%). This met our marks. That polarisation, against √3 times the remanent one of (111) HfO2 films with Ce, Y or Zr: 2.1 times as large on 5 values (mark 20%); the changes are 46% off; 2 of 2 go the right way. This missed our marks. A remanent value counts only the part of a film that is polar and switches."], "members": [{"member": "n = 0 (Hf30Y2O63)", "r²SCAN+rVV10": 67.5, "r²SCAN": 68.5, "PBEsol": 67.1, "LDA": 67.0}, {"member": "n = 1 (Hf30Y2O62)", "r²SCAN+rVV10": 67.3, "r²SCAN": 68.5, "PBEsol": 67.1, "LDA": 66.9}, {"member": "n = 2 (Hf30Y2O61)", "note": "Its own record lists a doubt. In the polar phase the DFT code warned of no_initial_moments.", "r²SCAN+rVV10": 66.3, "r²SCAN": 67.5, "PBEsol": 66.0, "LDA": 65.7}], "agreement": {"margin": 0.3, "all methods": {"on_each_member's_sign": {"agree": 3, "disagree": 0}, "on_each_pair's_order": {"agree": 2, "disagree": 0, "too_close_to_tell": 1}}, "r²SCAN against r²SCAN+rVV10": {"on_each_member's_sign": {"agree": 3, "disagree": 0}, "on_each_pair's_order": {"agree": 2, "disagree": 0, "too_close_to_tell": 1}, "mean_difference": 1.13, "mean_absolute_difference_as_percent_of_the_mean_size": 1.7, "mean_absolute_difference_in_changes_between_members_as_percent_of_their_mean_size": 16.7}, "PBEsol against r²SCAN+rVV10": {"on_each_member's_sign": {"agree": 3, "disagree": 0}, "on_each_pair's_order": {"agree": 2, "disagree": 0, "too_close_to_tell": 1}, "mean_difference": -0.3, "mean_absolute_difference_as_percent_of_the_mean_size": 0.4, "mean_absolute_difference_in_changes_between_members_as_percent_of_their_mean_size": 16.7}, "LDA against r²SCAN+rVV10": {"on_each_member's_sign": {"agree": 3, "disagree": 0}, "on_each_pair's_order": {"agree": 2, "disagree": 0, "too_close_to_tell": 1}, "mean_difference": -0.5, "mean_absolute_difference_as_percent_of_the_mean_size": 0.7, "mean_absolute_difference_in_changes_between_members_as_percent_of_their_mean_size": 16.7}}}]}